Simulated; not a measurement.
{"formula": "AuSn2GeTe4", "space_group": "P2/m", "property": "Mössbauer parameters", "of": {"nucleus": "197Au"}, "method": {"name": "r²SCAN+rVV10", "program": "dft", "known_error": "Those of linear gold(I) were 11 to 38% too small, and those of square-planar gold(III) up to 1.9 mm/s off, most of all where the measured one is near zero."}, "notes": ["Spin–orbit coupling is left out, which can move the gradients at and beside Au, Sn and Te. In our tests it moved some heavy elements' by next to nothing, and Bi's in Bi₂Se₃ by over half."], "values": {"sites": {"Au": {"isomer_shift_mm_per_s": null, "quadrupole_splitting_mm_per_s": 0.32, "Vzz_1e21_V_per_m2": 2.87, "asymmetry": 0.59, "Vzz_axis": "at 82° to its shortest bond (to Te)"}}}, "structure": {"cell": {"a": 7.404, "b": 4.273, "c": 7.427, "beta": 110.09}, "sites": [["Au", "1a", 0, 0, 0], ["Sn", "1e", 0.5, 0.5, 0], ["Sn", "1g", 0.5, 0, 0.5], ["Ge", "1f", 0, 0.5, 0.5], ["Te", "2m", 0.2353, 0, 0.7434], ["Te", "2n", 0.2313, 0.5, 0.2412]], "relaxed_in": "r²SCAN+rVV10", "starting_structure": "a calculated one from the Alexandria database"}, "ground_state": {"method": "r²SCAN+rVV10", "program": "dft", "energy_above_hull_meV_per_atom": 52, "magnetic_order": "none"}, "notes_on_the_results": {"notes": ["The parameters are for atoms at rest. Velocities are for the γ ray of 77.3 keV. The splitting has the sign of eQVzz, for the ground level's tabulated quadrupole moment Q of +547 mb (Stone, IAEA, INDC(NDS)-0833, 2021).", "At Au the isomer shift comes out as −0.53 mm/s.", "At Au, a coarser mesh of k-points changes the quadrupole splitting by 0.08 mm/s.", "By Löwdin's projections in the DFT code, Au's d orbitals hold 9.75 electrons, and dxy + dx²−y² − (dxz + dyz)/2 − dz² is −0.01, with z along the axis of Vzz. These counts move charge from anions to cations, so they compare only between sites with like neighbours, and to about 0.03 electron. A positive imbalance makes Vzz more positive, but uneven p orbitals, which aren't counted, often outweigh it.", "The isomer shift is against a source in Pt, from the density at the nucleus by a straight line that is fitted to the measured shifts of 12 sites. It misses those by nearly a fifth of their range, so the shift isn't given as a value."]}, "run_times": {"this_property": ["r²SCAN+rVV10 single point with electric field gradients (8 atoms, 1,760 k-points): 2.3 min on 16 vCPUs (Intel Xeon).", "r²SCAN+rVV10 single point with electric field gradients on a coarser k-mesh as a check (8 atoms, 864 k-points): 2.0 min on 4 vCPUs (Intel Xeon).", "r²SCAN+rVV10 single point (8 atoms, 384 k-points): 16 s on 16 vCPUs (AMD EPYC).", "Together these used 49 vCPU-minutes."]}}